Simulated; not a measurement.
{"formula": "Hf4NiAuP2", "space_group": "Pm", "property": "orbital make-up of the electronic states", "method": {"name": "r²SCAN, with Löwdin's projections of the states", "program": "our DFT code", "known_error": "In our tests on 61 crystals, our DFT code and VASP agreed within 0.05 eV on a centre and 1 point on a share nine times in ten, but another choice of orbitals often changes a share by 10 to 60% of itself, and typically moves a centre by 0.1 eV, or by 0.3 for an early metal's d and 0.7 for a metal's p."}, "notes": ["Our DFT code projects the states on free atoms' orbitals, made orthogonal by Löwdin's method, and our own script averages over energy, so counts and shares are approximate.", "A shell's centre is the mean energy of the middle 80% of its filled states, over all its element's atoms, and its marks are the means around their 10% and 90% points. Its count includes its share of the bonds, so a formally empty shell has one too.", "Energies are from the Fermi level, and states are counted down to −12 eV, or −17 for Hf 5d and P 3p. A shell may have gaps between its marks, so its centre is a mean and needn't be a level. Weight in a distant band can pull a mark far out, and the centre too.", "Densities of states are of both spins, and are converged to about 5%, except beside narrow peaks and in dips. Those at the Fermi level are averaged over about 0.1 eV, so beside a steep edge they take in its tail.", "The rest of the states lies in shells that aren't named, such as most elements' outer s, or in no orbital, as between the atoms. Most metals' empty p shells aren't projected on, so their neighbours' counts and shares take in part of that weight.", "These states are calculated without spin–orbit coupling, which would split Au 5d and Hf 5d."], "structure": {"cell": {"a": 5.279, "b": 3.617, "c": 7.666, "beta": 109.83}, "sites": [["Hf", "1a", 0, 0, 0], ["Hf", "1a", 0.4864, 0, 0.455], ["Hf", "1b", 0.0526, 0.5, 0.6137], ["Hf", "1b", 0.5538, 0.5, 0.1322], ["Ni", "1a", 0.9224, 0, 0.3451], ["Au", "1b", 0.6408, 0.5, 0.7567], ["P", "1a", 0.3779, 0, 0.8569], ["P", "1b", 0.129, 0.5, 0.2649]], "relaxed_in": "r²SCAN", "starting_structure": "a calculated one from the Open Quantum Materials Database"}, "values": {"filled_shells": {"Hf 5d": {"electrons_per_atom": 3.1, "centre_eV": -2.63, "lower_mark_eV": -7.2, "upper_mark_eV": -0.5}, "Ni 3d": {"electrons_per_atom": 8.7, "centre_eV": -2.54, "lower_mark_eV": -3.9, "upper_mark_eV": -1.3}, "Au 5d": {"electrons_per_atom": 9.3, "centre_eV": -6.11, "lower_mark_eV": -7.0, "upper_mark_eV": -4.2}, "P 3p": {"electrons_per_atom": 3.8, "centre_eV": -4.63, "lower_mark_eV": -7.1, "upper_mark_eV": -1.8}}, "states_at_the_fermi_level_per_eV_per_atom": 0.55, "mean_states_per_eV_per_atom_in_ranges_from_the_fermi_level": {"−1.5 to 0 eV": 0.63, "−0.3 to 0 eV": 0.45, "0 to 0.3 eV": 0.61, "0 to 1.5 eV": 0.45}, "shares_at_the_fermi_level_percent": {"Hf 5d": 70, "Ni 3d": 14, "Au 5d": 3, "P 3p": 3, "the rest": 9}, "states_at_the_fermi_level_per_eV_per_atom_of_its_element": {"Hf 5d": 0.77, "Ni 3d": 0.62, "Au 5d": 0.14, "P 3p": 0.07}}, "ground_state": {"method": "r²SCAN", "program": "our DFT code", "energy_above_hull_meV_per_atom": 87, "magnetic_order": "none"}, "notes_on_the_results": {"notes": ["Within 1.5 eV of the Fermi level the density of states, per eV and atom and averaged over about 0.1 eV, is highest (0.93) at −1.10 eV. Within 1.5 eV of the Fermi level it is lowest (0.29) at +1.05 eV."]}, "run_times": {"this_property": ["Our DFT code, r²SCAN single point with density of states (8 atoms, 350 k-points, 2,106-point k-mesh for the density of states): 55 s on 16 vCPUs (AMD EPYC)."]}}